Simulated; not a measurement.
{"formula": "Pb4Zr3TiO12", "space_group": "P1", "property": "surface energy and band edges", "of": {"face": "(0 1 1)", "terminations": ["O (out of 3 O), with Pb at 0.49 Å and Zr at 0.79 Å beneath it as cut", "2 O (out of 3 O), with Zr at 0.33 Å beneath it as cut"]}, "method": {"name": "r²SCAN on a slab", "program": "dft"}, "notes": ["The cut shares one plane's atoms unevenly between the two sides, and a face that ends in a whole plane can have very different values.", "The slab's two sides differ, so its energy and stress are their means, and any pair of numbers is in the order of the terminations.", "The slab is bare and stoichiometric. A learned potential (PET-OMat) chose its cut.", "The values leave out spin–orbit coupling.", "The remaining notes are on the crystal's structure and ground state.", "In a wide-gap oxide of Ti, V, Nb, Ta, Mo or W, the gap in r²SCAN is typically 0 to 15% below the measured edge of absorption, by our tests.", "With spin–orbit coupling a gap in r²SCAN is usually too narrow, so it needn't be nearer the real one than the gap without."], "caution": "Some of these results are doubtful; see the notes after them.", "values": {"mean_surface_energy_J_per_m2": null, "ionisation_energy_eV": null, "electron_affinity_eV": null}, "structure": {"cell": {"a": 5.81, "b": 5.876, "c": 10.075, "alpha": 73.4, "beta": 90.15, "gamma": 60.12}, "sites": [["Pb", "1a", 0, 0, 0], ["Pb", "1a", 0.2376, 0.5019, 0.7444], ["Pb", "1a", 0.4798, 0.0087, 0.476], ["Pb", "1a", 0.7277, 0.5178, 0.2364], ["Zr", "1a", 0.1369, 0.6946, 0.3721], ["Zr", "1a", 0.6442, 0.6903, 0.8777], ["Zr", "1a", 0.892, 0.1885, 0.6255], ["Ti", "1a", 0.3901, 0.1994, 0.1219], ["O", "1a", 0.0122, 0.8871, 0.5159], ["O", "1a", 0.0321, 0.3847, 0.0228], ["O", "1a", 0.0361, 0.3901, 0.4848], ["O", "1a", 0.2971, 0.8864, 0.7402], ["O", "1a", 0.3059, 0.9024, 0.2602], ["O", "1a", 0.3111, 0.3876, 0.2541], ["O", "1a", 0.5038, 0.9061, 0.0148], ["O", "1a", 0.5144, 0.39, 0.5116], ["O", "1a", 0.5263, 0.3901, -0.0004], ["O", "1a", 0.7748, 0.9036, 0.2382], ["O", "1a", 0.8227, 0.8853, 0.7706], ["O", "1a", 0.82, 0.3858, 0.7708]], "relaxed_in": "r²SCAN", "starting_structure": "a calculated one from the Materials Project", "slab": {"atoms": 80, "thickness_A": 20.0, "surface_cell": {"a": 5.81, "b": 10.08, "gamma": 106.5}}}, "ground_state": {"method": "r²SCAN", "program": "dft", "energy_above_hull_meV_per_atom": 35, "magnetic_order": "none"}, "notes_on_the_results": {"notes": ["As cut, the slab has an electric field inside, from a polar cut or from charge that passes between its sides, and it wasn't relaxed. Another termination of this face needn't have one. Such a field tilts a slab's levels, and makes its energy depend on its thickness. So its figures are unreliable, and none is given as a value.", "The cut breaks 8.9 Zr–O (2.01 to 2.26 Å) and 5.3 Pb–O (2.43 to 2.47 Å) bonds per nm², besides 3.6 Pb–O (2.82 to 2.87 Å) contacts, for the two new faces together."], "on_the_method": {"known_error": "None applies, since it gives no value."}}, "run_times": {"this_property": ["The learned potential PET-OMat, first guess at the structure, which DFT may not use (20 atoms): 10 s on 4 vCPUs (AMD EPYC).", "The learned potential PET-OMat, screening and relaxations of candidate slabs, 6 runs (at most 128 atoms): from 2.5 min (1 face) to 12 min (18 faces) on 16 vCPUs, summing to 34 min.", "r²SCAN single point, 12 runs: from 14 s (40 atoms, 20 k-points) to 7.7 min (100 atoms, 50 k-points, cell with vacuum) on 16 vCPUs (AMD EPYC), summing to 35 min.", "r²SCAN single point, 2 runs (20 atoms, 48 k-points): 18 to 27 s each on 4 vCPUs (AMD EPYC).", "r²SCAN single point, 4 runs (200 atoms, cell with vacuum): from 9.6 min to 13 min (both of those: 30 k-points) on 32 vCPUs (AMD EPYC), summing to 43 min.", "r²SCAN single point, 14 runs: from 12 s (40 atoms, 20 k-points) to 7.1 min (100 atoms, 50 k-points, cell with vacuum) on 16 vCPUs, summing to 36 min.", "r²SCAN single point, 2 runs (20 atoms): 21 s (40 k-points) and 23 s (48 k-points) on 4 vCPUs (AMD EPYC).", "r²SCAN single point with band energies (20 atoms, 24 k-points, bands at 1 k-point): 17 s on 4 vCPUs (AMD EPYC).", "HSE06 single point with band energies (20 atoms, 24 k-points, bands at 3 k-points): 43 s on 16 vCPUs (AMD EPYC).", "Together these used 51 vCPU-hours.", "These runs were for 10 cuts of its faces together."]}}